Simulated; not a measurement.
{"formula": "Ba2GeSe4", "space_group": "Ama2", "property": "relaxed structure and formation energy", "method": {"name": "r²SCAN+rVV10", "program": "dft"}, "notes": ["A learned potential took the relaxation's first steps, and DFT finished it. No distortion of lower symmetry was looked for, except any that an order of spins or orbitals brings, so the crystal may be unstable against one.", "The hull is built from a list of measured and predicted phases of these elements, in the same method. Most of those were relaxed by a learned potential and then loosely by DFT, which in a few left the potential's cell as it was.", "A label such as Ba1 counts that element's sites, in the structure's order.", "The formation energy is relative to bcc Ba, diamond Ge and trigonal Se.", "The gap in r²SCAN+rVV10 is typically 20 to 30% too narrow, by our tests."], "structure": {"cell": {"a": 10.622, "b": 10.914, "c": 7.735}, "sites": [["Ba", "4a", 0, 0, 0], ["Ba", "4b", 0.25, 0.1874, 0.4446], ["Ge", "4b", 0.25, 0.2773, 0.9634], ["Se", "4b", 0.25, 0.0847, 0.8208], ["Se", "4b", 0.25, 0.4247, 0.7375], ["Se", "8c", 0.0652, 0.2895, 0.1341]], "relaxed_in": "r²SCAN+rVV10", "before_relaxation": {"source": "a calculated one from the Open Quantum Materials Database", "space_group": "Ama2", "cell": {"a": 10.811, "b": 11.158, "c": 7.823}, "sites": [["Ba", "4a", 0, 0, 0], ["Ba", "4b", 0.25, 0.1851, 0.4414], ["Ge", "4b", 0.25, 0.2753, 0.9603], ["Se", "4b", 0.25, 0.0834, 0.819], ["Se", "4b", 0.25, 0.4222, 0.7334], ["Se", "8c", 0.0664, 0.285, 0.1327]]}}, "values": {"formation_energy_eV_per_atom": -1.567, "energy_above_hull_meV_per_atom": 37, "cohesive_energy_eV_per_atom": 4.33, "band_gap_eV": 2.17, "gap_is_direct": false, "least_direct_gap_eV": 2.32, "density_g_per_cm3": 4.91, "volume_Å3_per_atom": 32.03, "magnetic_order": "none", "dimensions_of_bonding": 3, "is_polar": true, "nearest_neighbours_Å": {"Ge–Se": 2.37, "Ba–Se": 3.12}, "neighbours": {"Ba1": "8 Se at 3.13 to 3.71 Å [distorted BaSe₈ triangular dodecahedron]", "Ba2": "7 Se at 3.12 to 3.66 Å", "Ge": "4 Se at 2.37 Å [GeSe₄ tetrahedron, angles 105 to 112°]", "Se1": "1 Ge at 2.37 Å and 3 Ba (1 at 3.12 and 2 at 3.13 Å)", "Se2": "1 Ge at 2.37 Å and 4 Ba (1 at 3.28, 2 at 3.33 and 1 at 3.44 Å)", "Se3": "1 Ge at 2.37 Å and 4 Ba at 3.30 to 3.71 Å"}, "shortest_distances_of_other_pairs_Å": {"Ba–Ge": 3.85}, "lowest_mixture_of_other_formulas": [{"formula": "BaGeSe3", "space_group": "P2_1/c", "share_of_atoms": 0.714, "formation_energy_eV_per_atom": -1.222, "structure_is_by_analogy": true}, {"formula": "BaSe", "space_group": "Fm-3m", "share_of_atoms": 0.286, "formation_energy_eV_per_atom": -2.395, "structure_is_from": "the Materials Project"}], "energy_above_that_mixture_meV_per_atom": -9}, "measured": ["Measured on Ba2GeSe4 (P21/m): volume 30.72 Å³/atom (diffraction)."], "notes_on_the_results": {"notes": ["Through its 8 Se, Ba1 shares faces with 2 Ba, edges with 6 Ba and 2 Ge, and corners with 4 Ba and 4 Ge. Through its 7 Se, Ba2 shares faces with 2 Ba, edges with 4 Ba and 2 Ge, and corners with 6 Ba and 3 Ge. Through its 4 Se, Ge shares edges with 4 Ba, and corners with 7 Ba.", "The crystal lies 37 meV per atom above another structure of this formula, a measured one (COD 7222505) in space group P2_1/m. That structure has a formation energy of −1.604 eV per atom and 30.8 Å³ per atom, and is listed with 14 atoms in its primitive cell. On its own mesh of k-points, that structure's gap is 1.8 eV in r²SCAN+rVV10.", "The relaxed crystal is itself among the listed phases, one built by analogy with a form of Sr₂GeSe₄.", "No moments survive from a start with parallel spins.", "The band gap is indirect, from Γ to the zone-boundary point k = (0, 1, 0). The least direct gap lies at the zone-boundary point k = (0, 1, 0). Here k is in the reciprocal axes of the conventional cell."], "on_the_method": {"known_error": "On compounds with a large volume per atom in our tests, it missed measured formation enthalpies by 0.06 eV per atom and volumes by 1.7% on average. Its competing phases and elements may have used any of our builds. Put on one zero, their energies agreed within 0.13 meV per atom in nine of ten, but about one magnetic run in fifty ended in another state."}}, "run_times": {"relaxation_and_ground_state": ["The learned potential PET-MAD, first guess at the structure, which DFT may not use (14 atoms): 17 s on 4 vCPUs (Intel Xeon).", "r²SCAN+rVV10 single point, 2 runs (14 atoms): 19 s (24 k-points, spin-polarised) and 43 s (96 k-points) on 4 vCPUs.", "r²SCAN+rVV10 relaxation (14 atoms, 24 k-points, 6 steps): 17 s on 16 vCPUs (AMD EPYC).", "r²SCAN+rVV10 single point with band energies (14 atoms, 32 k-points, bands at 54 k-points): 21 s on 16 vCPUs (AMD EPYC).", "r²SCAN+rVV10 single point with band energies (14 atoms, 32 k-points, bands at 8 k-points): 26 s on 4 vCPUs (Intel Xeon).", "Together these used 17 vCPU-minutes."]}}